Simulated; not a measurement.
{"formula": "Zn3P2", "space_group": "P4_2/nmc", "property": "relaxed structure and ground state", "method": {"name": "r²SCAN0", "program": "dft", "in_general": "The crystal is relaxed with density functional theory in a plane-wave PAW code, using r²SCAN0, a hybrid of r²SCAN with a quarter of exact exchange, with spin. DFT starts from a learned potential's guess (PET-MAD or PET-OMat) where that lies near the starting structure, and from the starting structure too where the guess goes far. A few collinear magnetic orders are tried wherever a moment survives, and the relaxation keeps the starting symmetry unless such an order lowers it. All this is at 0 K, for perfectly ordered crystals, without zero-point energy, spin–orbit coupling, a Hubbard U or long-range dispersion forces. Here r²SCAN relaxes each crystal first and searches its magnetic orders. r²SCAN0 then relaxes it again on a coarser k-mesh, and its energy is corrected to the usual mesh by the change that r²SCAN shows between the two. In HSE06, where we tested it, that leaves an error of about 2 meV per atom in an insulator, and up to 20 in a metal. Where both functionals give a crystal no moments and a gap of over 0.15 eV, and r²SCAN shows that the coarser mesh displaces its structure, that is corrected in the same way."}, "structure": {"origin_choice": 2, "cell": {"a": 8.046, "c": 11.346}, "sites": [["Zn", "8g", 0.25, 0.0336, 0.1345], ["Zn", "8g", 0.25, 0.5031, 0.397], ["Zn", "8g", 0.25, 0.5338, 0.8565], ["P", "4c", 0.75, 0.25, 0.0029], ["P", "4d", 0.25, 0.25, 0.4948], ["P", "8f", 0.0043, 0.9957, 0.25]], "relaxed_in": "r²SCAN0", "starting_structure": "a measured one from the Crystallography Open Database", "before_relaxation": {"space_group": "P4_2/nmc", "origin_choice": 2, "cell": {"a": 8.078, "c": 11.397}, "sites": [["Zn", "8g", 0.25, 0.0325, 0.1334], ["Zn", "8g", 0.25, 0.5033, 0.3962], ["Zn", "8g", 0.25, 0.5324, 0.8568], ["P", "4c", 0.75, 0.25, 0.0029], ["P", "4d", 0.25, 0.25, 0.4943], ["P", "8f", 0.0043, 0.9957, 0.25]]}}, "values": {"volume_Å3_per_atom": 18.36, "density_g_per_cm3": 4.67, "formation_energy_eV_per_atom": -0.338, "band_gap_eV": 2.04, "least_direct_gap_eV": 2.04, "magnetic_order": "none"}, "measured": ["Measured at an unlisted temperature: a = 8.078 Å and c = 11.397 Å (Zhurnal Strukturnoi Khimii 45, 889, 2004; COD 1539991). The relaxed volume is 1.2% smaller. In the measured cell, the relaxed fractional coordinates put every atom within 0.02 Å of its measured place."], "notes_on_the_results": {"notes": ["Relaxed Zn₃P₂: space group P4_2/nmc, 40 atoms in the primitive cell, 18.36 Å³ per atom, 4.67 g/cm³", "Neighbours: Zn1 has 4 P (1 at 2.35, 2 at 2.39 and 1 at 2.76 Å) and 3 Zn (1 at 2.99 and 2 at 3.05 Å) [ZnP₄ tetrahedron, uneven bonds, angles 102 to 118°]. Zn2 has 4 P (2 at 2.32 and 2 at 2.59 Å) and 5 Zn (1 at 2.99, 2 at 3.05 and 2 at 3.09 Å) [ZnP₄ tetrahedron, uneven bonds, angles 100 to 120°]. Zn3 has 4 P (1 at 2.36, 2 at 2.40 and 1 at 2.77 Å) [ZnP₄ tetrahedron, uneven bonds, angles 100 to 117°]. P1 has 6 Zn (2 at 2.32, 2 at 2.36 and 2 at 2.76 Å). P2 has 6 Zn (2 at 2.32, 2 at 2.35 and 2 at 2.77 Å). P3 has 6 Zn (2 at 2.39, 2 at 2.40 and 2 at 2.59 Å).", "Formation energy: −0.338 eV per atom, from hcp Zn (space group P6_3/mmc) and black P (space group Cmce; measured enthalpies start from red P or else from white P, which lies higher).", "Magnetism: no moments.", "r²SCAN had relaxed the crystal to 18.27 Å³ per atom.", "Band gap (r²SCAN0): 2.04 eV, direct, at Γ. On this structure r²SCAN's gap is 0.67 eV, and direct."]}, "run_times": {"this_calculation": ["The learned potential PET-MAD, first guess at the structure, which DFT may not use (40 atoms): 10 s on 4 vCPUs (AMD EPYC).", "r²SCAN single point, 2 runs (40 atoms, 18 k-points): 39 s and 97 s (spin-polarised) on 4 vCPUs (Intel Xeon).", "r²SCAN single point (40 atoms, 64 k-points): 4 s on one H100 GPU.", "r²SCAN single point (40 atoms, 64 k-points): 34 s on 16 vCPUs (AMD EPYC).", "r²SCAN relaxation (40 atoms, 36 k-points, 5 steps): 44 s on 16 vCPUs (AMD EPYC).", "r²SCAN0 relaxation (40 atoms, 18 k-points, 4 steps): 5.9 min on 32 vCPUs (AMD EPYC).", "r²SCAN single point with band energies, 2 runs (40 atoms, 36 k-points): 15 s (bands at 4 k-points) and 55 s (bands at 42 k-points) on 16 vCPUs (AMD EPYC).", "r²SCAN0 single point (40 atoms, 3×3×3 k-mesh): 75 s on 32 vCPUs (AMD EPYC).", "r²SCAN0 single point with band energies (40 atoms, 3×3×3 k-mesh, bands at 1 k-point): 3.6 min on 32 vCPUs (Intel Xeon).", "Together these used 6.5 vCPU-hours and 4 s of an H100."]}}